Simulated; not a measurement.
{"formula": "SrZn2AlGe", "space_group": "I4mm", "property": "electric field gradients and quadrupole couplings", "method": {"name": "r²SCAN", "program": "dft", "known_error": "In our tests on 74 crystals, 83 quadrupole couplings of various elements lay typically 10% from the measured ones, and within 25% four times in five, though small ones can be far off."}, "notes": ["The gradients are for atoms at rest. Vzz is the tensor's principal value of largest size. A coupling is the size of eQVzz/h, for the isotope's tabulated quadrupole moment Q (Stone, IAEA, INDC(NDS)-0833, 2021)."], "caution": "Some of these results are doubtful; see the notes after them.", "values": {"sites": {"Sr": {"Vzz_1e21_V_per_m2": 2.07, "asymmetry": 0.0, "isotope": "87Sr", "quadrupole_coupling_size_MHz": 15.3, "highest_NQR_line_MHz": 2.55}, "Zn": {"Vzz_1e21_V_per_m2": -3.64, "asymmetry": 0.06, "isotope": "67Zn", "quadrupole_coupling_size_MHz": 10.7, "highest_NQR_line_MHz": 3.22}, "Al": {"Vzz_1e21_V_per_m2": -0.24, "asymmetry": 0.0, "Vzz_axis": "along c (towards a neighbouring Ge)", "isotope": "27Al", "quadrupole_coupling_size_MHz": 0.857, "highest_NQR_line_MHz": 0.257}, "Ge": {"Vzz_1e21_V_per_m2": 0.61, "asymmetry": 0.0, "isotope": "73Ge", "quadrupole_coupling_size_MHz": 2.88, "highest_NQR_line_MHz": 0.48}}}, "structure": {"cell": {"a": 4.318, "c": 10.92}, "sites": [["Sr", "2a", 0, 0, 0], ["Zn", "4b", 0, 0.5, 0.2467], ["Al", "2a", 0, 0, 0.3773], ["Ge", "2a", 0, 0, 0.6109]], "relaxed_in": "r²SCAN", "starting_structure": "a calculated one from the Open Quantum Materials Database"}, "ground_state": {"method": "r²SCAN", "program": "dft", "energy_above_hull_meV_per_atom": 39, "magnetic_order": "none"}, "notes_on_the_results": {"notes": ["At Al, a coarser mesh of k-points changes the gradient by 8%.", "By Löwdin's projections, Al's p orbital along the axis of Vzz holds 0.85 electrons, and the two across it 0.97 each on average. These counts move charge from anions to cations, so they compare only between sites with like neighbours, and to about 0.03 electron. In our tests an imbalance of under 0.2 electron followed the gradient poorly.", "At Sr, Zn and Ge, a coarser mesh of k-points may change the gradient by up to a quarter, or by 0.04 × 10²¹ V/m² where it is small."]}, "run_times": {"this_property": ["r²SCAN single point with electric field gradients, 2 runs (5 atoms): 19 s (1,944 k-points) and 34 s (4,000 k-points) on 4 vCPUs (AMD EPYC).", "r²SCAN single point (5 atoms, 864 k-points): 14 s on 4 vCPUs (AMD EPYC).", "Together these used 4.5 vCPU-minutes."]}}